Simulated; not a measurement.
{"subject": "Diffusion of F as an interstitial along the coincidence interface of C54 TiSi2(001) with Ti-terminated TiN(111)", "series": ["Interstitials diffusing along the coincidence interface of C54 TiSi2(001) with Ti-terminated TiN(111), in which the moving element changes", "Diffusion of F as an interstitial along interfaces of TiSi2 (C54), in which the liner or cap changes"], "method": "Plane-wave PAW r²SCAN, at a cutoff of 570 eV, with no spin–orbit coupling, zero-point energy, tunnelling or entropy. The periodic cell has 259 sites and one defect, 12.6 Å from its images. Its size is fixed, as are the atoms at its second interface, 13.0 Å away through the TiSi2 and 9.7 Å on the other side. The perfect crystal's cell has 96 sites, and meshes that are about as dense. A learned potential proposed the defect's forms and the hops between them, some of several atoms at once, from 4.5 Å into the TiSi2, where heights are negative, to 1.0 Å beyond the interface. The guest wasn't tried on the sites of the TiN or inside that, where it may lie lower. An optimiser of ours then relaxed on r²SCAN's forces the forms that might be lowest, and the forms and saddles of the lowest routes, aiming at 0.03 eV/Å, on 4 k-points and with a Gaussian smearing of 0.25 eV. Those runs had no spin. For some lesser hop it found only a path that stays under the route's top, and no saddle. Hops in which atoms pass from site to site in a ring round the cell, or that take an antisite about half its width from the rest of the defect, were left out. Each relaxed hop was traced from end to end, in steps that move no atom by more than about 1 Å, so a short one may have no points but its ends and its top. No frequencies were calculated. Each energy is a single point on 19 k-points, with a search for lower electronic states, extrapolated from a smearing of 0.15 eV. There the program solves a few k-points and interpolates to the rest, and the search's trials take a coarser mesh. The other methods are such single points on r²SCAN's deciding structures, on 19 k-points, scaled to their own volume of TiSi2: PBEsol (510 eV, lengths × 0.996) and RPBE (510 eV, lengths × 1.0114). Lengths, charges and moments are r²SCAN's. A route is a chain of hops that carries F on without end, at least partly along the named direction, and its migration barrier is its highest point over that defect's lowest form. Each migration barrier counts from the lowest state in its own cell, so where the interface binds the mover it can have a higher one than the crystal and still carry more.", "known_errors": "In random cases without a gap, a second search, twice as hard and on another potential, changed the easiest direction's value by 0.03 eV on average (2% of the mean value), and by over 0.1 eV in 4 of 32, and the other direction's by 0.02 eV on average (1% of the mean value), and by over 0.1 eV in 3 of 32. In tests, mostly of metals' grain boundaries, a new search in a cell of about twice the area changed the easiest direction's value by 0.15 eV on average (8% of the mean value), and by over 0.1 eV in 7 of 12, and the other direction's by 0.13 eV on average (6% of the mean value), and by over 0.1 eV in 3 of 11. One ordered boundary or interface at 0 K isn't a real one, which is more disordered and has many routes.", "lab_check": "This sort missed its lab check, of activation energies along wires' interfaces. Differences between liners or caps were off by 0.39 eV, or 128% of their measured size. Real liners and caps are often amorphous, and ours are crystals.", "clean_interface": {"method": "r²SCAN", "surface_cells_of_wire_and_partner": [7, 19], "angle_between_their_shortest_lattice_vectors_deg": 4.2, "wire_strain_percent": 0, "partner_principal_strains_percent": [-3.1, -3.6], "wire_thickness_A": 13.0, "partner_thickness_A": 9.7, "wire_atoms_in_a_full_layer": 21, "wire_atoms_added_at_the_interface": 0, "wires_outer_layers": [{"atoms": 21, "spacing_from_the_partners_first_layer_A": 2.31}], "pairs_across_the_interface": {"Si-N": {"shortest_A": 3.43}, "Si-Ti": {"shortest_A": 2.47, "within_3.25_A": {"pairs_per_nm2": 26.2, "mean_A": 2.76}}, "Ti-N": {"shortest_A": 3.65}, "Ti-Ti": {"shortest_A": 2.58, "within_3.84_A": {"pairs_per_nm2": 21.8, "mean_A": 3.21}}}, "work_of_separation_J_m2": 3.96, "work_of_parting_one_layer_within_the_wire_J_m2": 2.94, "doubts": ["Some of these results are doubtful; see the notes after them."], "found_by": "learned potentials' searches over translations and the number of the wire's formula units, with the lowest forms relaxed in r²SCAN. The orientation and termination were chosen, and the interface was kept sharp.", "notes_on_the_results": {"doubts": ["It has an electronic state 0.27 eV a cell below the one in which it was relaxed."]}}, "doubts": ["Some of these results are doubtful; see the notes after them."], "in_the_perfect_crystal": [{"defect": "F as an interstitial", "searched": {"PET-MAD": {"starts": 33, "forms": 4, "paths": 138}, "r²SCAN": {"forms": 4, "paths": 5, "further_tops_looked_at": 2}}, "forms": [{"form": "A", "F": {"neighbours_A": {"Si": [1.73], "Ti": [1.97, 2.13]}, "next_atom_beyond_those_A": 2.63, "Voronoi_volume_A3": 11.0, "Bader_charge_e": -0.95}, "atoms_between_sites": ["F", "Si"], "host_atoms_well_off_their_sites": 1, "over_the_lowest_form_eV": {"r²SCAN": 0.0}}, {"form": "B", "F": {"neighbours_A": {"Si": [1.77, 2.11], "Ti": [2.27, 2.31]}, "next_atom_beyond_those_A": 2.72, "Voronoi_volume_A3": 11.3, "Bader_charge_e": -0.99}, "atoms_between_sites": ["F", "Si"], "host_atoms_well_off_their_sites": 1, "over_the_lowest_form_eV": {"r²SCAN": 0.03}}, {"form": "C", "F": {"neighbours_A": {"Si": [1.73], "Ti": [1.98, 2.05]}, "next_atom_beyond_those_A": 2.48, "Voronoi_volume_A3": 10.6, "Bader_charge_e": -0.96}, "over_the_lowest_form_eV": {"r²SCAN": 0.15}}], "main_hops": [{"hop": 1, "between_forms": ["B", "A"], "atoms_that_move_A": [["F", 1.55]], "F_at_the_top": {"neighbours_A": {"Si": [1.72], "Ti": [2.0]}, "next_atom_beyond_those_A": 2.35, "Voronoi_volume_A3": 11.7, "Bader_charge_e": -0.96}, "top_over_its_two_ends_eV": {"r²SCAN": [0.2, 0.23]}, "top_over_the_lowest_form_eV": {"r²SCAN": 0.23}}, {"hop": 2, "between_forms": ["C", "C"], "atoms_that_move_A": [["F", 0.88]], "F_at_the_top": {"neighbours_A": {"Si": [1.73], "Ti": [1.95]}, "next_atom_beyond_those_A": 2.38, "Voronoi_volume_A3": 10.6, "Bader_charge_e": -0.95}, "top_over_its_two_ends_eV": {"r²SCAN": [0.08, 0.08]}, "top_over_the_lowest_form_eV": {"r²SCAN": 0.23}}, {"hop": 3, "between_forms": ["A", "C"], "atoms_that_move_A": [["F", 1.51]], "F_at_the_top": {"neighbours_A": {"Ti": [1.95, 2.05], "Si": [2.04, 2.13]}, "next_atom_beyond_those_A": 2.66, "Voronoi_volume_A3": 11.2, "Bader_charge_e": -0.91}, "top_over_its_two_ends_eV": {"r²SCAN": [0.35, 0.19]}, "top_over_the_lowest_form_eV": {"r²SCAN": 0.35}}], "lowest_route_in_any_direction": {"hops_in_a_repeat": 10, "repeat_A": 8.34, "highest_hop": 3, "migration_barrier_eV": {"r²SCAN": 0.35, "PBEsol": 0.29, "RPBE": 0.27}}}], "at_the_interface": [{"defect": "F as an interstitial", "searched": {"PET-MAD": {"starts": 224, "forms": 123, "paths": 691}, "r²SCAN": {"forms": 19, "paths": 14, "further_tops_looked_at": 30}}, "forms": [{"form": "A", "F": {"height_A": 0.01, "neighbours_A": {"Ti": [2.06, 2.07, 2.1, 2.17]}, "next_atom_beyond_those_A": 2.75, "Voronoi_volume_A3": 12.8, "moment_muB": 0.02}, "atoms_between_sites": ["F", "Si", "Si"], "host_atoms_well_off_their_sites": 1, "over_the_lowest_form_eV": {"r²SCAN": 0.0}}, {"form": "B", "F": {"height_A": -0.03, "neighbours_A": {"Ti": [1.97, 2.03, 2.04, 2.13]}, "next_atom_beyond_those_A": 2.4, "Voronoi_volume_A3": 10.7, "moment_muB": 0.0}, "over_the_lowest_form_eV": {"r²SCAN": 0.69}}, {"form": "C", "F": {"height_A": -0.15, "neighbours_A": {"Ti": [2.05, 2.06, 2.08]}, "next_atom_beyond_those_A": 2.32, "Voronoi_volume_A3": 12.1, "moment_muB": 0.0}, "atoms_between_sites": ["F", "Si", "Si"], "host_atoms_well_off_their_sites": 1, "over_the_lowest_form_eV": {"r²SCAN": 0.73}}, {"form": "D", "F": {"height_A": 0.19, "neighbours_A": {"Ti": [1.99, 1.99, 2.09, 2.13], "Si": [2.32]}, "next_atom_beyond_those_A": 2.65, "Voronoi_volume_A3": 10.6, "moment_muB": 0.0}, "atoms_between_sites": ["F", "Si"], "host_atoms_well_off_their_sites": 1, "over_the_lowest_form_eV": {"r²SCAN": 1.15}}, {"form": "E", "F": {"height_A": -0.01, "neighbours_A": {"Ti": [2.01, 2.1, 2.17, 2.26], "Si": [2.47]}, "next_atom_beyond_those_A": 2.72, "Voronoi_volume_A3": 11.9, "moment_muB": 0.0}, "atoms_between_sites": ["F", "Si", "Si"], "host_atoms_well_off_their_sites": 2, "over_the_lowest_form_eV": {"r²SCAN": 1.34}}, {"form": "F", "F": {"height_A": 0.08, "neighbours_A": {"Ti": [2.05, 2.06, 2.12, 2.18], "Si": [2.36]}, "next_atom_beyond_those_A": 2.75, "Voronoi_volume_A3": 11.9, "moment_muB": -0.0}, "atoms_between_sites": ["F", "Si"], "host_atoms_well_off_their_sites": 1, "over_the_lowest_form_eV": {"r²SCAN": 1.5}}, {"form": "G", "F": {"height_A": 0.04, "neighbours_A": {"Ti": [2.02, 2.06, 2.16, 2.29]}, "next_atom_beyond_those_A": 2.64, "Voronoi_volume_A3": 12.0, "moment_muB": 0.0}, "atoms_between_sites": ["F", "Si", "Si", "Si", "Ti"], "host_atoms_well_off_their_sites": 4, "over_the_lowest_form_eV": {"r²SCAN": 1.52}}], "main_hops": [{"hop": 1, "between_forms": ["F", "D"], "atoms_that_move_A": [["Si", 1.67], ["Si", 0.89]], "Si_at_the_top": {"height_A": -1.74, "neighbours_A": {"F": [2.29], "Si": [2.32, 2.43, 2.44], "Ti": [2.43, 2.49, 2.62]}, "next_atom_beyond_those_A": 3.03, "Voronoi_volume_A3": 13.6, "moment_muB": 0.02}, "top_over_its_two_ends_eV": {"r²SCAN": [0.16, 0.51]}, "top_over_the_lowest_form_eV": {"r²SCAN": 1.66}}, {"hop": 2, "between_forms": ["G", "E"], "atoms_that_move_A": [["Ti", 1.49], ["Si", 1.39], ["Si", 1.29], ["Si", 1.23], ["Si", 1.06], ["Si", 0.99]], "Ti_at_the_top": {"height_A": -1.28, "neighbours_A": {"Si": [2.45, 2.67, 2.7, 2.72, 2.72, 2.82, 2.84], "Ti": [2.7, 2.86, 3.09]}, "next_atom_beyond_those_A": 3.41, "Voronoi_volume_A3": 15.8, "moment_muB": 0.02}, "top_over_its_two_ends_eV": {"r²SCAN": [0.24, 0.42]}, "top_over_the_lowest_form_eV": {"r²SCAN": 1.76}}, {"hop": 3, "between_forms": ["C", "F"], "atoms_that_move_A": [["F", 1.8], ["Si", 0.91]], "F_at_the_top": {"height_A": -0.21, "neighbours_A": {"Ti": [1.97, 2.14], "Si": [2.3]}, "next_atom_beyond_those_A": 2.55, "Voronoi_volume_A3": 12.9, "moment_muB": -0.0}, "top_over_its_two_ends_eV": {"r²SCAN": [1.25, 0.48]}, "top_over_the_lowest_form_eV": {"r²SCAN": 1.98}}, {"hop": 4, "between_forms": ["G", "B"], "atoms_that_move_A": [["F", 1.85], ["Ti", 1.28], ["Si", 1.19], ["Si", 0.91], ["Si", 0.85], ["Si", 0.82]], "F_at_the_top": {"height_A": -0.28, "neighbours_A": {"Ti": [2.04, 2.05, 2.06]}, "next_atom_beyond_those_A": 2.65, "Voronoi_volume_A3": 12.6, "moment_muB": 0.0}, "top_over_its_two_ends_eV": {"r²SCAN": [0.55, 1.38]}, "top_over_the_lowest_form_eV": {"r²SCAN": 2.07}}], "lowest_route_along_[110]": {"hops_in_a_repeat": 15, "repeat_A": {"[110]": 9.56, "the normal to [110]": 8.26}, "highest_hop": 4, "migration_barrier_eV": {"r²SCAN": 2.07, "PBEsol": 1.92, "RPBE": 1.82}}, "lowest_route_along_the_normal_to_[110]": {"hops_in_a_repeat": 15, "repeat_A": {"[110]": 9.56, "the normal to [110]": 8.26}, "highest_hop": 4, "migration_barrier_eV": {"r²SCAN": 2.07, "PBEsol": 1.92, "RPBE": 1.82}}}], "result": {"in the perfect crystal": {"migration_barrier_eV": {"r²SCAN": 0.35, "PBEsol": 0.29, "RPBE": 0.27}}, "along [110]": {"migration_barrier_eV": {"r²SCAN": 2.07, "PBEsol": 1.92, "RPBE": 1.82}}, "along the normal to [110]": {"migration_barrier_eV": {"r²SCAN": 2.07, "PBEsol": 1.92, "RPBE": 1.82}}, "segregation_energy_eV_negative_if_bound": {"r²SCAN": -2.93, "PBEsol": -2.68, "RPBE": -2.73}, "easiest_top_over_the_lowest_state_in_the_perfect_crystal_eV": {"r²SCAN": -0.86, "PBEsol": -0.76, "RPBE": -0.91}, "easiest_direction_less_the_perfect_crystal_eV": {"r²SCAN": 1.73, "PBEsol": 1.63, "RPBE": 1.55}, "agreement": "The methods agree on the sign. In r²SCAN, PBEsol and RPBE the migration barrier is higher along the interface. They span 0.18 eV, or 10% of the largest.", "with_the_segregation_energy_counted": {"about": "That difference plus the segregation energy is the change in the activation energy of the flux that this defect carries, while it's dilute and in equilibrium with the perfect crystal. A strongly bound one soon fills its sites, and then gains less. Another defect may carry more.", "easiest_direction_less_the_perfect_crystal_eV": {"r²SCAN": -1.21, "PBEsol": -1.05, "RPBE": -1.17}, "agreement": "The methods agree on the sign. In r²SCAN, PBEsol and RPBE that flux has a lower activation energy along the interface. They span 0.16 eV, or 13% of the largest."}, "log10_rates": {"about": "The common logarithm of (kT/h) exp(−E/kT), per second, with that migration barrier as E. The prefactor is assumed, and entropies and correlation are left out, so it may be off by a few powers of ten. It's for a defect that is already there.", "at_100_C": {"easiest direction": {"r²SCAN": -15.1, "PBEsol": -13.0, "RPBE": -11.7, "spread": 3.4}, "perfect crystal": {"r²SCAN": 8.2, "PBEsol": 9.0, "RPBE": 9.2, "spread": 1.0}}, "at_400_C": {"easiest direction": {"r²SCAN": -2.4, "PBEsol": -1.2, "RPBE": -0.5, "spread": 1.9}, "perfect crystal": {"r²SCAN": 10.5, "PBEsol": 11.0, "RPBE": 11.1, "spread": 0.6}}}}, "structures": {"of": "F as an interstitial, at the interface, relaxed in r²SCAN", "cell_A": [[11.873, 4.1324, 0.0], [2.3153, 12.3972, 0.0], [-0.4881, -0.3071, 22.7451]], "interface_at_z_A": 11.37, "symbols": "Ti Si Si Ti Si Si Ti Si Si Ti Si Si Ti Si Si Ti Si Si Ti Si Si N N N N N N N N N N N N N N N N N N N Ti Ti Ti Ti Ti Ti Ti Ti Ti Ti Ti Ti Ti Ti Ti Ti Ti Ti Ti Ti Si Si Ti Si Si Ti Si Si Ti Si Si Ti Si Si Ti Si Si Ti Si Si Ti Si Si Ti Si Si Ti Si Si Ti Si Si Ti Si Si Ti Si Si Ti Si Si Ti Si Si Ti Si Si Ti Si Si Ti Si Si Ti Si Si Ti Si Si Ti Si Si Ti Si Si Ti Si Si Ti Si Si Ti Si Si Ti Si Si Ti Si Si Ti Si Si Ti Si Si Ti Si Si Ti Si Si Ti Si Si Ti Si Si Ti Si Si Ti Si Si Ti Ti Ti Ti Ti Ti Ti Ti Ti Ti Ti Ti Ti Ti Ti Ti Ti Ti Ti N N N N N N N N N N N N N N N N N N N Ti Ti Ti Ti Ti Ti Ti Ti Ti Ti Ti Ti Ti Ti Ti Ti Ti Ti Ti N N N N N N N N N N N N N N N N N N N Ti Ti Ti Ti Ti Ti Ti Ti Ti Ti Ti Ti Ti Ti Ti Ti Ti Ti Ti F", "lowest_form_A": [[10.78, 3.99, 22.34], [1.66, 9.38, 22.08], [3.86, 11.01, 22.12], [1.28, 3.96, 22.32], [1.2, 1.2, 22.13], [3.49, 2.71, 22.09], [6.07, 3.89, 22.26], [8.49, 13.6, 22.07], [10.8, 15.09, 22.11], [3.9, 8.21, 22.34], [3.76, 5.58, 22.23], [6.18, 6.66, 22.09], [8.49, 8.15, 22.32], [8.52, 5.52, 22.1], [10.83, 6.71, 22.5], [6.21, 12.27, 22.3], [6.18, 9.6, 22.48], [8.54, 10.79, 22.1], [10.92, 12.4, 22.26], [10.83, 9.56, 22.09], [1.32, 6.6, 22.24], [5.99, 2.88, 18.67], [3.14, 3.07, 18.7], [6.67, 12.86, 18.7], [7.94, 10.29, 18.73], [1.49, 0.72, 18.71], [5.06, 10.46, 18.77], [6.32, 7.89, 18.76], [10.49, 5.06, 18.76], [2.17, 10.71, 18.74], [3.45, 8.09, 18.72], [4.68, 5.48, 18.72], [11.15, 15.07, 18.68], [12.44, 12.46, 18.71], [1.85, 5.72, 18.75], [9.55, 12.66, 18.68], [10.83, 10.04, 18.68], [12.1, 7.46, 18.77], [9.22, 7.67, 18.74], [7.62, 5.27, 18.7], [6.11, 4.57, 19.76], [3.23, 4.67, 19.95], [4.56, 2.11, 19.88], [8.08, 11.99, 19.93], [1.66, 2.39, 19.91], [5.14, 12.14, 19.87], [6.49, 9.55, 20.03], [10.57, 6.72, 20.02], [0.03, -0.02, 19.91], [3.5, 9.74, 19.92], [4.81, 7.1, 19.93], [8.97, 4.28, 19.94], [12.47, 14.15, 19.89], [1.94, 7.45, 19.95], [9.67, 14.33, 19.91], [10.93, 11.7, 19.77], [12.23, 9.16, 19.92], [9.32, 9.36, 19.87], [7.72, 6.92, 19.89], [12.55, 14.65, 1.53], [3.02, 9.1, 1.64], [3.05, 11.89, 1.62], [0.7, 2.22, 1.71], [5.34, 13.27, 1.59], [3.07, 3.67, 1.63], [5.41, 2.26, 1.52], [10.1, 13.26, 1.57], [7.85, 3.66, 1.58], [3.04, 6.38, 1.68], [5.36, 5.01, 1.6], [5.47, 7.77, 1.71], [7.79, 6.38, 1.61], [10.12, 5.03, 1.68], [10.16, 7.77, 1.72], [5.38, 10.54, 1.7], [7.8, 9.12, 1.71], [7.84, 11.87, 1.64], [10.17, 10.52, 1.59], [12.49, 9.12, 1.67], [12.6, 11.91, 1.6], [3.01, 10.52, 3.78], [3.05, 7.78, 3.8], [5.36, 9.12, 3.81], [3.04, 2.25, 3.75], [5.41, 11.94, 3.8], [7.69, 13.28, 3.71], [10.11, 14.65, 3.73], [10.19, 11.93, 3.72], [12.46, 13.28, 3.73], [5.4, 6.36, 3.8], [5.45, 3.64, 3.73], [7.74, 4.97, 3.76], [10.15, 6.37, 3.82], [10.22, 3.63, 3.76], [0.63, 0.83, 3.81], [7.77, 10.53, 3.79], [7.8, 7.75, 3.8], [10.13, 9.15, 3.76], [12.53, 10.54, 3.77], [0.69, 3.65, 3.78], [3.0, 4.99, 3.79], [1.82, 8.49, 5.91], [4.17, 7.08, 5.93], [4.22, 9.85, 5.92], [4.19, 12.58, 5.94], [6.53, 11.2, 5.9], [4.28, 1.6, 5.87], [8.94, 12.6, 5.82], [11.29, 11.25, 5.86], [11.35, 14.01, 5.88], [4.22, 4.32, 5.92], [6.57, 2.94, 5.88], [6.64, 5.68, 5.92], [8.98, 4.33, 5.9], [13.64, 15.33, 5.96], [11.4, 5.7, 5.94], [6.58, 8.43, 5.92], [8.92, 7.04, 5.93], [8.98, 9.79, 5.86], [11.33, 8.46, 5.86], [1.81, 2.91, 5.88], [1.86, 5.72, 5.89], [4.23, 8.46, 8.08], [4.23, 5.73, 8.06], [6.51, 7.01, 8.06], [6.53, 12.61, 7.99], [6.62, 9.87, 8.01], [9.0, 11.18, 7.87], [11.33, 12.62, 8.07], [11.31, 9.87, 7.92], [1.79, 7.08, 8.03], [6.56, 4.31, 8.12], [8.97, 13.94, 7.96], [11.23, 15.34, 8.02], [11.37, 4.34, 8.14], [1.85, 9.88, 8.08], [4.11, 11.17, 8.08], [8.93, 8.45, 8.07], [9.02, 5.7, 8.07], [11.26, 7.12, 7.98], [1.86, 4.29, 7.99], [1.86, 1.62, 8.05], [4.17, 2.9, 8.07], [2.81, 6.16, 10.1], [5.09, 5.04, 10.33], [5.8, 7.91, 10.24], [5.44, 10.54, 10.14], [7.88, 9.22, 10.38], [7.95, 11.8, 9.84], [10.16, 10.53, 10.09], [12.37, 9.13, 9.9], [12.5, 11.95, 10.34], [5.6, 2.3, 10.07], [10.12, 13.1, 10.34], [7.79, 3.68, 10.32], [12.32, 14.73, 10.12], [3.53, 8.51, 10.52], [3.86, 12.57, 10.23], [7.78, 6.28, 10.15], [10.16, 5.05, 10.33], [10.07, 7.92, 10.35], [0.47, 2.41, 10.1], [6.15, 13.1, 10.56], [2.92, 3.45, 10.33], [12.54, 14.07, 12.69], [9.72, 14.39, 12.48], [10.95, 11.73, 12.55], [12.18, 9.1, 12.38], [8.07, 11.96, 12.38], [9.34, 9.32, 12.58], [10.58, 6.68, 12.49], [5.16, 12.13, 12.61], [6.45, 9.51, 12.56], [7.73, 6.98, 12.65], [8.99, 4.34, 12.52], [3.61, 9.78, 12.64], [4.85, 7.08, 12.48], [6.2, 4.51, 12.55], [2.01, 7.38, 12.53], [3.3, 4.76, 12.52], [4.49, 2.15, 12.56], [1.66, 2.36, 12.52], [-0.04, 0.08, 12.46], [11.04, 13.38, 13.74], [8.19, 13.6, 13.69], [9.44, 11.0, 13.7], [10.73, 8.37, 13.7], [6.59, 11.2, 13.71], [7.84, 8.62, 13.77], [9.11, 6.0, 13.75], [3.65, 11.46, 13.74], [4.96, 8.78, 13.74], [6.23, 6.2, 13.72], [7.52, 3.6, 13.75], [2.11, 9.03, 13.74], [3.35, 6.42, 13.73], [4.63, 3.82, 13.72], [12.35, 10.76, 13.68], [1.74, 4.05, 13.65], [3.0, 1.42, 13.74], [0.12, 1.66, 13.72], [12.7, 15.79, 13.72], [11.18, 15.05, 14.96], [5.99, 2.88, 14.92], [9.57, 12.66, 14.91], [10.86, 10.05, 14.91], [6.69, 12.87, 14.94], [7.95, 10.28, 14.94], [9.23, 7.68, 14.97], [1.49, 0.7, 14.96], [5.07, 10.48, 14.97], [6.33, 7.88, 14.98], [7.61, 5.27, 14.96], [2.2, 10.71, 14.97], [3.45, 8.09, 14.97], [4.74, 5.48, 14.94], [12.46, 12.44, 14.95], [1.84, 5.69, 14.91], [3.11, 3.09, 14.95], [12.11, 7.45, 14.91], [10.48, 5.05, 14.95], [9.68, 14.32, 16.2], [4.49, 2.15, 16.2], [8.06, 11.94, 16.21], [9.34, 9.33, 16.22], [5.19, 12.15, 16.23], [6.45, 9.54, 16.24], [7.73, 6.94, 16.24], [-0.01, -0.01, 16.24], [3.58, 9.76, 16.24], [4.84, 7.15, 16.24], [6.1, 4.54, 16.21], [12.57, 14.12, 16.23], [1.96, 7.36, 16.22], [3.22, 4.76, 16.21], [10.94, 11.71, 16.2], [12.22, 9.11, 16.21], [1.61, 2.38, 16.22], [10.62, 6.72, 16.23], [9.0, 4.34, 16.22], [7.5, 3.61, 17.46], [4.59, 3.82, 17.47], [8.19, 13.6, 17.47], [9.44, 10.98, 17.46], [2.98, 1.43, 17.49], [6.56, 11.2, 17.51], [7.82, 8.6, 17.53], [0.12, 1.66, 17.52], [3.68, 11.44, 17.5], [4.95, 8.83, 17.54], [6.21, 6.22, 17.49], [12.69, 15.79, 17.52], [2.06, 9.04, 17.5], [3.34, 6.42, 17.5], [11.06, 13.39, 17.47], [12.34, 10.78, 17.47], [1.72, 4.05, 17.51], [10.73, 8.39, 17.5], [9.11, 6.0, 17.52], [13.96, 14.82, 11.38]], "top_of_the_easiest_route_A": [[10.78, 3.99, 22.34], [1.66, 9.38, 22.08], [3.86, 11.01, 22.12], [1.28, 3.96, 22.32], [1.2, 1.2, 22.13], [3.49, 2.71, 22.09], [6.07, 3.89, 22.26], [8.49, 13.6, 22.07], [10.8, 15.09, 22.11], [3.9, 8.21, 22.34], [3.76, 5.58, 22.23], [6.18, 6.66, 22.09], [8.49, 8.15, 22.32], [8.52, 5.52, 22.1], [10.83, 6.71, 22.5], [6.21, 12.27, 22.3], [6.18, 9.6, 22.48], [8.54, 10.79, 22.1], [10.92, 12.4, 22.26], [10.83, 9.56, 22.09], [1.32, 6.6, 22.24], [5.99, 2.88, 18.67], [3.14, 3.07, 18.7], [6.67, 12.86, 18.7], [7.94, 10.29, 18.73], [1.49, 0.72, 18.71], [5.06, 10.46, 18.77], [6.32, 7.89, 18.76], [10.49, 5.06, 18.76], [2.17, 10.71, 18.74], [3.45, 8.09, 18.72], [4.68, 5.48, 18.72], [11.15, 15.07, 18.68], [12.44, 12.46, 18.71], [1.85, 5.72, 18.75], [9.55, 12.66, 18.68], [10.83, 10.04, 18.68], [12.1, 7.46, 18.77], [9.22, 7.67, 18.74], [7.62, 5.27, 18.7], [6.11, 4.57, 19.76], [3.23, 4.67, 19.95], [4.56, 2.11, 19.88], [8.08, 11.99, 19.93], [1.66, 2.39, 19.91], [5.14, 12.14, 19.87], [6.49, 9.55, 20.03], [10.57, 6.72, 20.02], [0.03, -0.02, 19.91], [3.5, 9.74, 19.92], [4.81, 7.1, 19.93], [8.97, 4.28, 19.94], [12.47, 14.15, 19.89], [1.94, 7.45, 19.95], [9.67, 14.33, 19.91], [10.93, 11.7, 19.77], [12.23, 9.16, 19.92], [9.32, 9.36, 19.87], [7.72, 6.92, 19.89], [12.56, 14.66, 1.52], [3.03, 9.11, 1.62], [3.06, 11.9, 1.61], [0.71, 2.23, 1.71], [5.35, 13.28, 1.58], [3.08, 3.68, 1.62], [5.42, 2.27, 1.51], [10.11, 13.27, 1.56], [7.86, 3.67, 1.59], [3.05, 6.39, 1.67], [5.37, 5.01, 1.6], [5.48, 7.77, 1.7], [7.8, 6.39, 1.62], [10.13, 5.05, 1.67], [10.17, 7.79, 1.72], [5.39, 10.54, 1.7], [7.8, 9.13, 1.71], [7.84, 11.87, 1.64], [10.18, 10.52, 1.59], [12.49, 9.13, 1.67], [12.6, 11.92, 1.59], [3.03, 10.52, 3.75], [3.1, 7.78, 3.76], [5.38, 9.12, 3.81], [3.05, 2.26, 3.74], [5.42, 11.96, 3.79], [7.7, 13.29, 3.7], [10.13, 14.66, 3.74], [10.2, 11.95, 3.7], [12.47, 13.3, 3.71], [5.42, 6.36, 3.8], [5.48, 3.64, 3.72], [7.76, 4.98, 3.78], [10.16, 6.39, 3.81], [10.21, 3.66, 3.73], [0.64, 0.84, 3.8], [7.78, 10.54, 3.8], [7.81, 7.77, 3.81], [10.12, 9.17, 3.77], [12.55, 10.55, 3.76], [0.71, 3.66, 3.77], [3.02, 5.0, 3.77], [1.83, 8.45, 5.81], [4.18, 7.08, 5.92], [4.22, 9.86, 5.92], [4.18, 12.59, 5.94], [6.54, 11.22, 5.89], [4.3, 1.62, 5.86], [8.95, 12.62, 5.8], [11.3, 11.26, 5.85], [11.37, 14.01, 5.91], [4.24, 4.33, 5.89], [6.6, 2.95, 5.9], [6.66, 5.7, 5.93], [9.02, 4.32, 5.94], [13.67, 15.39, 5.83], [11.41, 5.74, 5.9], [6.6, 8.45, 5.94], [8.94, 7.08, 5.93], [8.98, 9.85, 5.9], [11.34, 8.48, 5.85], [1.83, 2.92, 5.87], [1.88, 5.71, 5.87], [4.19, 8.47, 8.11], [4.26, 5.72, 8.05], [6.53, 7.02, 8.08], [6.57, 12.62, 7.99], [6.5, 9.89, 7.99], [9.06, 11.33, 7.9], [11.39, 12.6, 8.08], [11.31, 9.89, 7.9], [1.81, 7.07, 7.97], [6.65, 4.32, 8.13], [9.04, 13.97, 7.93], [11.43, 15.29, 8.22], [11.42, 4.4, 8.03], [1.85, 9.85, 7.78], [4.08, 11.18, 8.09], [8.95, 8.48, 8.09], [9.07, 5.74, 8.05], [11.29, 7.14, 7.96], [1.88, 4.3, 7.98], [1.91, 1.64, 8.06], [4.2, 2.93, 8.04], [2.82, 6.16, 10.08], [5.15, 5.12, 10.34], [5.74, 7.86, 10.25], [5.29, 10.47, 10.18], [7.93, 8.92, 10.5], [7.69, 11.21, 9.76], [10.12, 10.55, 10.08], [12.38, 9.18, 9.87], [12.51, 11.66, 10.37], [5.59, 2.34, 10.04], [11.33, 13.84, 10.36], [7.78, 3.68, 10.36], [13.8, 14.84, 10.04], [3.41, 8.52, 10.57], [3.72, 12.58, 10.37], [7.88, 6.23, 10.14], [10.32, 4.95, 10.38], [10.18, 7.96, 10.36], [0.52, 2.51, 10.1], [6.07, 13.05, 10.46], [3.01, 3.44, 10.32], [12.58, 14.11, 12.56], [9.75, 14.39, 12.46], [10.99, 11.73, 12.58], [12.18, 9.1, 12.39], [8.04, 11.84, 12.43], [9.34, 9.32, 12.6], [10.58, 6.68, 12.5], [5.17, 12.13, 12.62], [6.42, 9.49, 12.58], [7.71, 6.99, 12.63], [9.0, 4.36, 12.54], [3.57, 9.82, 12.64], [4.82, 7.09, 12.49], [6.19, 4.5, 12.56], [2.01, 7.4, 12.55], [3.28, 4.76, 12.53], [4.44, 2.14, 12.55], [1.65, 2.34, 12.52], [-0.03, 0.01, 12.53], [11.07, 13.4, 13.73], [8.18, 13.58, 13.66], [9.44, 11.0, 13.72], [10.73, 8.37, 13.72], [6.57, 11.19, 13.73], [7.84, 8.62, 13.8], [9.1, 6.01, 13.74], [3.67, 11.46, 13.77], [4.94, 8.79, 13.75], [6.22, 6.2, 13.72], [7.52, 3.59, 13.75], [2.08, 9.04, 13.76], [3.34, 6.42, 13.74], [4.63, 3.81, 13.71], [12.34, 10.77, 13.68], [1.73, 4.04, 13.66], [2.99, 1.41, 13.75], [0.12, 1.65, 13.72], [12.68, 15.78, 13.73], [11.18, 15.05, 14.95], [5.99, 2.88, 14.93], [9.56, 12.67, 14.9], [10.84, 10.05, 14.93], [6.68, 12.86, 14.95], [7.95, 10.28, 14.96], [9.23, 7.66, 14.98], [1.49, 0.7, 14.97], [5.07, 10.48, 14.98], [6.32, 7.87, 14.99], [7.61, 5.27, 14.96], [2.19, 10.71, 14.97], [3.46, 8.09, 14.98], [4.73, 5.48, 14.94], [12.46, 12.45, 14.96], [1.83, 5.7, 14.92], [3.11, 3.09, 14.94], [12.11, 7.45, 14.92], [10.48, 5.06, 14.96], [9.68, 14.32, 16.2], [4.49, 2.15, 16.2], [8.06, 11.94, 16.21], [9.34, 9.32, 16.23], [5.18, 12.15, 16.24], [6.45, 9.54, 16.25], [7.73, 6.94, 16.24], [-0.01, -0.01, 16.24], [3.57, 9.76, 16.25], [4.83, 7.15, 16.24], [6.1, 4.54, 16.21], [12.57, 14.12, 16.23], [1.95, 7.36, 16.22], [3.21, 4.76, 16.21], [10.94, 11.72, 16.2], [12.22, 9.11, 16.21], [1.6, 2.38, 16.22], [10.61, 6.72, 16.23], [8.99, 4.34, 16.22], [7.49, 3.61, 17.46], [4.59, 3.82, 17.47], [8.19, 13.6, 17.47], [9.44, 10.98, 17.47], [2.99, 1.43, 17.49], [6.56, 11.2, 17.52], [7.82, 8.6, 17.53], [0.11, 1.66, 17.53], [3.68, 11.44, 17.51], [4.95, 8.83, 17.55], [6.21, 6.22, 17.49], [12.68, 15.79, 17.52], [2.06, 9.04, 17.5], [3.34, 6.42, 17.51], [11.06, 13.39, 17.47], [12.34, 10.77, 17.48], [1.72, 4.04, 17.51], [10.73, 8.38, 17.51], [9.11, 6.0, 17.52], [8.79, 13.22, 11.09]]}, "notes_on_the_results": {"doubts": ["For F as an interstitial, at the interface: in this narrow cell it can travel through its periodic image, by a closed row of displaced atoms or by leaving a part of itself behind, which is no lone defect's route. Such forms, and the hops whose proposed paths do so, were set aside. ", "For F as an interstitial, at the interface: its lowest form also has Si of the clean cell over 0.7 Å from any site, as when the guest pushes an atom aside or takes its place, or the other material flexes. The relaxed hops of its routes don't pass that form, so its barriers assume equilibrium between the forms, and leaving it may take more.", "For F as an interstitial, at the interface: in r²SCAN and RPBE, the cell without the defect is magnetic, which may be an artefact.", "For F as an interstitial, at the interface: the final single point at its lowest form is magnetic, which lowers it by 0.22 eV in r²SCAN, and it wasn't relaxed in that state.", "For F as an interstitial, at the interface: the final single point at its highest point along [110] is magnetic, which lowers it by 0.16 eV in r²SCAN, and it wasn't relaxed in that state.", "For F as an interstitial, at the interface: the final single point at its highest point along the normal to [110] is magnetic, which lowers it by 0.16 eV in r²SCAN, and it wasn't relaxed in that state.", "For F as an interstitial, in the perfect crystal: its lowest form also has Si of the clean cell over 0.7 Å from any site, as when the guest pushes an atom aside or takes its place."]}, "run_times": ["search for forms and paths on the learned potential PET-MAD, 2 runs (260 atoms): 6,328 to 17,596 s each on 16 vCPUs (AMD EPYC, AMD EPYC 9755).", "r²SCAN relaxations of forms, paths and saddles in the DFT code, 21 runs (260 atoms): 23 to 312 s each on one H100.", "force constants on the learned potential PET-MAD, from which DFT's optimiser starts, 13 runs (260 atoms): 88 to 586 s each on 8 vCPUs (AMD EPYC, AMD EPYC 9755, Intel Xeon).", "search for forms and paths on the learned potential PET-MAD, 21 runs (97 to 260 atoms): 3 to 3,507 s each on 8 vCPUs (AMD EPYC, AMD EPYC 9755, Intel Xeon).", "r²SCAN single point, with a search for lower electronic states, in the DFT code, 12 runs (259 to 260 atoms): 157 to 201 s each on one H100.", "PBEsol stresses of the perfect crystal, for its lattice, in the DFT code (6 atoms): 76 s on 16 vCPUs (AMD EPYC).", "PBEsol single point, with a search for lower electronic states, in the DFT code, 2 runs (260 atoms): 121 to 129 s each on one H100.", "RPBE stresses of the perfect crystal, for its lattice, in the DFT code (6 atoms): 59 s on 16 vCPUs (AMD EPYC).", "RPBE single point, with a search for lower electronic states, in the DFT code, 3 runs (259 to 260 atoms): 110 to 116 s each on one H100.", "PBEsol single point, with a search for lower electronic states, in the DFT code (259 atoms): 3,434 s on 32 vCPUs (AMD EPYC).", "RPBE single point, with a search for lower electronic states, in the DFT code, in which at least one calculation stopped for want of memory (259 atoms): 1,806 s on 32 vCPUs (AMD EPYC).", "r²SCAN relaxations of forms, paths and saddles in the DFT code, 10 runs (97 atoms): 222 to 778 s each on 8 vCPUs (AMD EPYC, AMD EPYC 9755, Intel Xeon, Intel Xeon 6975P-C).", "r²SCAN single point, with a search for lower electronic states, in the DFT code, 7 runs (96 to 97 atoms): 511 to 1,112 s each on 8 vCPUs (AMD EPYC 9755, Intel Xeon).", "PBEsol single point, with a search for lower electronic states, in the DFT code, 4 runs (96 to 97 atoms): 291 to 343 s each on 8 vCPUs (AMD EPYC, Intel Xeon).", "RPBE single point, with a search for lower electronic states, in the DFT code, 4 runs (96 to 97 atoms): 208 to 303 s each on 8 vCPUs (AMD EPYC, Intel Xeon)."]}